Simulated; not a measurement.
{"formula": "SrIn2Se4", "space_group": "Cccm", "property": "spin–orbit splittings at the band edges", "method": {"name": "r²SCAN with spin–orbit coupling", "program": "dft", "known_error": "In our tests on 11 semiconductors with no atom heavier than tellurium, r²SCAN's split-off energies were typically 5% under the measured ones (in Carrier and Wei, arXiv:cond-mat/0403409), while its gaps are usually too narrow, and its spin splittings have had only one test against measurement (Sakano et al., arXiv:1205.3005)."}, "notes": ["The bands, and so the gap, were made self-consistent with spin–orbit coupling, with no atom moved.", "The crystal has an inversion, which with time reversal keeps every level twofold, so no band's spins are split.", "Coordinates of k are in the reciprocal axes of the conventional cell.", "The remaining notes are on the crystal's structure and ground state.", "The gap in r²SCAN+rVV10 is typically 20 to 30% too narrow, by our tests."], "caution": "The crystal's structure or ground state is in some doubt; see the notes after the results.", "structure": {"cell": {"a": 6.765, "b": 10.898, "c": 11.023}, "sites": [["Sr", "4a", 0, 0, 0.25], ["In", "8l", 0.003, 0.2725, 0], ["Se", "8k", 0.25, 0.25, 0.1805], ["Se", "8l", 0.2209, 0.9293, 0]], "relaxed_in": "r²SCAN+rVV10", "starting_structure": "a calculated one from the Alexandria database"}, "values": {"r²SCAN_gap_without_the_coupling_eV": 2.25, "r²SCAN_gap_with_the_coupling_eV": 2.22, "valence_top_at": "near k = (0, 0, 0.33)", "conduction_bottom_at": "Γ", "valence_spin_splitting_meV": 0, "valence_spin_splitting_coefficient_α_eV_Å": 0, "conduction_spin_splitting_meV": 0, "conduction_spin_splitting_coefficient_α_eV_Å": 0}, "ground_state": {"method": "r²SCAN+rVV10", "program": "dft", "energy_above_hull_meV_per_atom": 9, "magnetic_order": "none"}, "notes_on_the_results": {"notes": ["Without the coupling, neither edge is a threefold level that lies clear of the other bands, so no split-off energy is given.", "The remaining notes are on the crystal's structure and ground state.", "The crystal lies 9 meV per atom above another structure of this formula, one from the Materials Project in space group Fddd."]}, "run_times": {"this_property": ["r²SCAN single point, 2 runs (14 atoms): 12 s (24 k-points) and 21 s (108 k-points) on 4 vCPUs (AMD EPYC).", "r²SCAN single point with band energies (14 atoms, 24 k-points, bands at 55 k-points): 15 s on 16 vCPUs (AMD EPYC).", "r²SCAN single point with band energies, 2 runs (14 atoms, 24 k-points): 13 s (bands at 7 k-points) and 21 s (bands at 22 k-points) on 4 vCPUs (AMD EPYC).", "r²SCAN+SOC single point with band energies (14 atoms, 24 k-points, with a search for the band edges over many further k-points): 22 s on 16 vCPUs (AMD EPYC).", "Together these used 14 vCPU-minutes."]}}